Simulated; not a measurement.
{"formula": "AlMo4S8", "space_group": "F-43m", "property": "vacancy", "of": {"defect": "Al vacancy", "charge": 0}, "method": {"name": "r²SCAN supercell, relaxed in a fixed cell", "program": "dft", "known_error": "In 25 pure metals the vacancy's energy was 0.3 eV from the measured one on average and up to 1.1 eV off, and five vacancies other than O's in compounds with a gap were 0.2 to 1.1 eV too low; no alloy or metallic compound was checked, and of magnetic compounds only two oxides, whose O vacancies were 0.3 and 0.9 eV too high."}, "notes": ["It is in a ferromagnetic supercell of 78 atoms that repeats every 11.9 Å.", "In the compound the chemical potential of Al is at most its element's, and wherever it is lower, the vacancy costs less by as much.", "Only the neutral defect was calculated, though in a crystal with a gap a charged one may cost less.", "The remaining notes are on the crystal's structure and ground state.", "r²SCAN can choose the wrong magnetic order, or give one to a crystal that really has none."], "caution": "The crystal's structure or ground state is in some doubt; see the notes after the results.", "structure": {"cell": {"a": 9.787}, "sites": [["Al", "4a", 0, 0, 0], ["Mo", "16e", 0.3984, 0.3984, 0.3984], ["S", "16e", 0.134, 0.134, 0.134], ["S", "16e", 0.6332, 0.6332, 0.6332]], "relaxed_in": "r²SCAN", "starting_structure": "a measured one from the Crystallography Open Database"}, "values": {"formation_energy_with_its_atom_put_in_its_element_eV": 4.28, "the_same_with_no_atom_moved_eV": 4.87, "element_as": "fcc Al (space group Fm-3m)", "change_of_net_moment_muB": -3.0}, "ground_state": {"method": "r²SCAN", "program": "dft", "energy_above_hull_meV_per_atom": 0, "magnetic_order": "ferromagnetic", "kind_of_order_is_decided_in_this_method": false}, "notes_on_the_results": {"notes": ["Relaxing moves the nearest atoms: 4 S by 0.07 Å outwards on average.", "The crystal's gap in r²SCAN is 0.32 eV, and the vacancy leaves no level deep in it, and no free electrons or holes.", "A learned potential (PET-OMat) gave DFT its first guess, and found no other low minimum by pushing the atoms around this vacancy. Four further starting structures for DFT had a new bond between two of the vacancy's anions, or one anion moved into the empty site. Those gave no clearly lower form.", "The remaining notes are on the crystal's structure and ground state.", "The magnetic order is undecided, since the lowest states are too close to rank with confidence.", "A distortion to a lower symmetry strains the crystal by up to 1.2% and shifts atoms by up to 0.05 Å, which is averaged out in the structure that is given.", "In r²SCAN, a gap as narrow as this crystal's is often half the real one, or less."]}, "run_times": {"this_property": ["The learned potential PET-OMat, relaxations of a supercell with a vacancy (77 atoms, 1 defect position): 30 s on 16 vCPUs (Intel Xeon).", "r²SCAN relaxation in a fixed cell, 7 runs (8 k-points, spin-polarised): from 69 s (77 atoms, 7 steps) to 16 min (77 atoms, 28 steps) on 16 vCPUs (Intel Xeon), summing to 45 min.", "r²SCAN single point, 12 runs (77 atoms, spin-polarised): from 38 s (8 k-points) to 4.0 min (36 k-points) on 16 vCPUs (Intel Xeon), summing to 19 min.", "r²SCAN single point, 2 runs (13 atoms, spin-polarised): 24 s (48 k-points) and 78 s (216 k-points) on 4 vCPUs (Intel Xeon).", "Together these used 17 vCPU-hours.", "Its runs, timed or not, include those on the perfect crystal, but not any shared ones behind its element's energy."]}}